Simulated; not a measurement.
{"film": "amorphous InGaZnO₄ of low density (4.75 g/cm³)", "defect": "an oxygen vacancy", "series": "Oxygen vacancies in amorphous InGaZnO₄ of low density (4.75 g/cm³), from site to site", "method": "Plane-wave PAW DFT in our DFT code, at the one k-point (¼, ¼, ¼) and at the film's own fixed lattice. r²SCAN found the structures, with the middle of a smooth cutoff at 330 eV in the searches and then at 540 eV. HSE06, DD-PBE0 and HISS are single points at those structures, at 510 eV. DD-PBE0 has 1/ε∞ = 0.337 of exact exchange, by the film's calculated ε∞, and HISS is a double range-separated hybrid. An even number of electrons was relaxed without spin, and then tested for a lower magnetic state in r²SCAN, but in the hybrids only at saddles with a narrow gap. \"HSE06, relaxed\" is no single point, but has each structure converged again in HSE06. At each charge DFT relaxed starting structures about the site, and for a full shell that stayed there a learned potential proposed more. The lowest form at the site was taken, which needn't be the lowest in the cell. Where hops were searched, it then settled, step by step, into any lower minimum that it reaches with its electrons kept, either over less than 0.2 eV or, if that minimum is no hop away, by a way no higher than its lowest hop. Values are for the settled form unless they say otherwise. A vacancy lies at that O site of the perfect film which is left over when all O are matched to those by the least movement, so it can move while trapped electrons stay on some of the same metals. An ionised one often settles at another site, and its main level then includes that move. Annealing, which wasn't done, would let an ionised one find lower sites and the glass close up further about it, and so raise its levels. A formation energy has the Fermi level at the conduction edge, counts O from ½O₂ and H from ½H₂ at rest, and has Kumagai and Oba's correction for a charge's images. A level (q/q′) is the Fermi level at which those charges tie. Levels are counted from the same method's conduction edge in the perfect cell, with its atoms at rest, so a negative one is in the gap and a positive one in the band. That edge is at Γ, from a 2×2×2 mesh. Electrons that spread over more than a quarter of the atoms are the band's, and give no value. Atoms' shares and charges, lengths and harmonic wavenumbers are r²SCAN's. A free energy adds the ideal gas and three modes for each atom that comes or goes, and no other change in the film's vibrations or edges. To see whether the glass itself had relaxed, each full shell's form was undone, with any missing O put back in the best of up to 25 holes. A form one hop away wasn't, and may include such a gain. It's the end of one of the lowest few hops, and others may end lower. In, Ga and Zn count as bonded to O within 2.65, 2.35 and 2.5 Å, and to H within 2.45, 2.2 and 2.25. A bond to O is broken or made if it passes that by 0.15 Å on both sides. Coordinates are in Å from the O, the vacant site, the H or the middle of two H.", "film's_making": "The film is modelled by 8 cubic, periodic and stoichiometric cells of 168 atoms, with no surface and no hydrogen of their own. A learned potential cooled each from a melt, at 10 K/ps from 1,900 to 700 K, in a swollen box that it then released, which left it less dense, with wider voids. r²SCAN relaxed the cells to zero pressure, though a cube keeps a shear stress of about 1 GPa, and aged them: it put a vacancy (neutral, and +2) or a proton at each O, or a hydride beside each metal atom, relaxed, undid that and relaxed again, and kept any form that was over 0.04 eV lower with no O–O or metal–metal bond. A wider search can still find lower ones. A sputtered or ALD film isn't made so, and its structure may differ.", "known_errors": "At 34 sites r²SCAN's search was repeated with twice the effort and another seed. Of their 60 forms, 49 kept their energy within 0.05 eV. Seven came out lower, by up to 0.4 eV (about 30% of r²SCAN's gap), and four higher, by up to 0.75. Forms in five compositions were relaxed again in cells eight times as large, in r²SCAN at the lower cutoff and with no new search. Some bare vacancies then gave their electrons to the band, and fell by 0.4 to 1.5 eV (30% of r²SCAN's gap or more), so the small cell can hold forms that a film wouldn't. They were all three neutral ones whose filled level lay within 0.3 eV of the conduction edge, three of 13 from there to 0.7, and seven of nine at +1 within 0.6, but none of 13 deeper forms. With electrons kept at the defect, 39 levels moved by 0.05 eV (root mean square; 4% of that gap), and 81 formation energies by 0.06, but 20 others, in which more than five atoms move over 0.5 Å, by 0.18 (15%). At the same structures, 16 r²SCAN levels differed in VASP by 0.04 eV, and 40 formation energies by 0.07 (root mean squares; 3 and 5% of the gap). From each method's conduction edge, 29 levels lay on average 0.57 eV higher in r²SCAN than in the RPA with G₀W₀'s edge, and 0.40 higher in HSE06 (19 and 14% of G₀W₀'s gap). DD-PBE0's and HISS's differed from the RPA's by 2 and 5% of it (root mean squares), though their gaps are 17% wider. Where the ionised vacancy barely stays at its site, how far it settles depends on the search. ", "lab_check": "We found no measured thermodynamic level or formation energy of this defect in an amorphous film, so those and their trends with composition are unchecked. In crystalline ZnO, each method makes the vacancy deep, with no stable +1 charge, as is observed. Its filled level's depth there was 32% (1.0 eV) less than its absorption peak's energy in HSE06, which misses our bar of 0.8 eV, and 9 to 11% less in DD-PBE0 and HISS. With no bar set, 53 neutral vacancies' filled levels in amorphous InGaZnO₄ were compared with the mean optical depths of states in two sorts of transistor, which were put down to vacancies only by comparison with DFT. On average HSE06's were 17 and 31% too shallow, DD-PBE0's 36 and 13% too deep, and HISS's within 15%. HSE06's gap of amorphous InGaZnO₄ is 21% under measured ones, and DD-PBE0's and HISS's are 8 to 9% over.", "cell": {"atoms": "In24 Ga24 Zn24 O96", "side_Å": 13.92, "film's_density_g/cm³": 4.75}, "site": "cell 1, site 164 (InGaZn), an O that was chosen at random, apart from its cell's others", "that_O_in_the_perfect_film": {"its_metals_(and_how_many_O_each_has)": "Ga at 1.85 Å (4 O), Zn at 1.89 Å (4 O), In at 2.12 Å (5 O)", "Bader_charge_e": -1.29, "electron's_potential_energy_over_the_mean_at_O_eV": 0.32, "atoms_within_3.5_Å_xyz": "O 0.00 0.00 0.00; Ga -1.30 -1.24 -0.44; Zn 1.69 -0.16 -0.84; In -1.16 1.58 -0.80; O -2.67 -0.01 -0.70; O -0.43 0.86 -2.67; O -1.05 -2.52 0.85; Zn 0.92 -2.66 1.09; O -1.92 2.19 1.00; O 2.60 -1.62 0.41; O -1.16 -2.12 -2.07; O 1.92 -1.50 -2.21; O 2.76 1.33 -1.44"}, "cell's_gap_eV": {"r²SCAN": 1.61, "HSE06": 2.76, "DD-PBE0": 4.31, "HISS": 3.64, "HSE06, relaxed": 2.82}, "calculated_static_permittivity_in_the_correction": 8.0, "charges": [{"charge": "+2", "starting_structures": "26, of which 2 went to another place or bonding", "film's_change": {"furthest_move": "O by 1.11 Å", "move_over_0.5_Å": "1 O, 1 Ga and 1 In", "bonds_broken": "2 In–O", "bonds_made": "1 In–O and 2 Ga–O"}, "atoms_within_3.5_Å_xyz": "In -1.33 1.69 -0.88; Zn 2.16 -0.16 -0.94; O -1.18 -2.15 0.74; O -0.36 0.81 -2.50; Ga -2.12 -1.58 -0.73; O -1.53 2.05 1.10; O -2.73 0.15 -0.67; Zn 0.78 -2.56 1.07; O 2.52 -1.52 0.39; O 1.71 -1.52 -2.14; O -1.29 -2.09 -2.29", "formation_energy_eV": {"r²SCAN": 3.85, "HSE06": 4.03, "DD-PBE0": 5.52, "HISS": 5.23, "HSE06, relaxed": 4.1}, "of_which_the_images'_correction_in_r²SCAN_eV": 0.53, "a_lower_form_one_hop_away": {"hop": "the vacancy moves", "barrier_in_r²SCAN_eV": 0.48, "formation_energy_eV": {"r²SCAN": 3.31, "HSE06": 3.49, "DD-PBE0": 4.92, "HISS": 4.59, "HSE06, relaxed": 3.56}}}, {"charge": "+1", "starting_structures": "5, of which 1 gave electrons to the conduction band", "trapped_electrons": {"of_the_highest_filled_level": "In with 4 O has 22% (and gains 0.35 e), Zn with 3 O has 22% (and gains 0.27 e)", "closest_of_those_metals": "In–Zn at 2.89 Å, against 3.34 in the perfect film"}, "film's_change": {"furthest_move": "O by 1.13 Å", "move_over_0.5_Å": "1 O, 1 Ga and 1 In", "bonds_broken": "2 In–O", "bonds_made": "1 In–O and 2 Ga–O"}, "trapped_electrons'_Kohn–Sham_level_eV": {"r²SCAN": -0.86, "HSE06": -1.41, "DD-PBE0": -2.72, "HISS": -1.93, "HSE06, relaxed": -1.45}, "formation_energy_eV": {"r²SCAN": 3.64, "HSE06": 3.66, "DD-PBE0": 4.52, "HISS": 4.52, "HSE06, relaxed": 3.69}, "of_which_the_images'_correction_in_r²SCAN_eV": 0.1}, {"charge": "0", "starting_structures": "32, of which 3 gave electrons to the conduction band", "trapped_electrons": {"of_the_highest_filled_level": "In with 4 O has 23% (and gains 0.66 e), Zn with 3 O has 21% (and gains 0.43 e)", "closest_of_those_metals": "In–Zn at 2.58 Å, against 3.34 in the perfect film"}, "film's_change": {"furthest_move": "O by 1.14 Å", "move_over_0.5_Å": "1 O, 1 Ga and 2 In", "bonds_broken": "2 In–O", "bonds_made": "1 In–O and 2 Ga–O"}, "atoms_within_3.5_Å_xyz": "In -0.65 1.27 -0.52; Zn 1.56 -0.05 -0.76; O -2.55 0.09 -0.60; Ga -2.06 -1.64 -0.71; O -1.18 -2.37 0.74; O -0.45 0.79 -2.67; Zn 0.80 -2.53 1.05; O -1.78 2.10 1.05; O 2.53 -1.51 0.43; O 1.80 -1.41 -2.15; O -1.24 -2.19 -2.27; O 2.83 1.32 -1.42", "trapped_electrons'_Kohn–Sham_level_eV": {"r²SCAN": -0.51, "HSE06": -1.0, "DD-PBE0": -2.22, "HISS": -1.39, "HSE06, relaxed": -1.09}, "formation_energy_eV": {"r²SCAN": 3.36, "HSE06": 3.14, "DD-PBE0": 3.41, "HISS": 3.73, "HSE06, relaxed": 3.14}}], "level_(+2/0)_from_the_conduction_edge_eV": {"r²SCAN": -0.25, "HSE06": -0.44, "DD-PBE0": -1.05, "HISS": -0.75, "HSE06, relaxed": -0.48}, "that_level_with_the_lower_forms_one_hop_away_eV": {"r²SCAN": 0.02, "HSE06": -0.17, "DD-PBE0": -0.75, "HISS": -0.43, "HSE06, relaxed": -0.21}, "stable_charge_at_the_conduction_edge,_before_any_hop": {"r²SCAN": "0", "HSE06": "0", "DD-PBE0": "0", "HISS": "0", "HSE06, relaxed": "0"}, "those_methods_agree_on_it": true, "levels_with_every_charge_at_the_chosen_site_eV": {"(+2/+1)": {"r²SCAN": -0.21, "HSE06": -0.37, "DD-PBE0": -1.0, "HISS": -0.7, "HSE06, relaxed": -0.4}, "(+1/0)": {"r²SCAN": -0.29, "HSE06": -0.51, "DD-PBE0": -1.1, "HISS": -0.8, "HSE06, relaxed": -0.55}}, "correlation_energy_U_there,_the_second_electron's_level_less_the_first's_eV": {"r²SCAN": -0.08, "HSE06": -0.15, "DD-PBE0": -0.1, "HISS": -0.09, "HSE06, relaxed": -0.15}, "notes": ["At charge +2, the film doesn't go back once the defect is undone, but in r²SCAN stays 0.29 eV over where it began.", "At charge 0, the film doesn't go back once the defect is undone, but in r²SCAN stays 0.29 eV over where it began.", "In r²SCAN, the other charge is the stable one after that hop."], "note_on_the_runs": "A run of rough relaxations has up to four, with the time of all and the steps of the longest.", "run_times": ["rough r²SCAN relaxations of a search, in our DFT code, 33 runs (167 to 168 atoms): 94 to 743 s each on 8 vCPUs (AMD EPYC, Intel Xeon).", "relaxations with a learned potential, and not DFT, 2 runs (167 atoms): 6 s each on one shared H100.", "r²SCAN relaxation and single point, in our DFT code, 5 runs (167 to 168 atoms): 231 to 487 s each on 8 vCPUs (AMD EPYC).", "single points in HSE06, DD-PBE0, HISS, with the search for lower states, in our DFT code, 4 runs (167 to 168 atoms): 42 to 182 s each on one H200.", "HSE06 relaxation and single point, in our DFT code, 4 runs (167 to 168 atoms): 23 to 66 s each on one H200.", "rough r²SCAN relaxations of a search, in our DFT code, 2 runs (167 atoms): 267 to 328 s each on 4 vCPUs (AMD EPYC).", "the molecule O₂ in each method, in our DFT code (2 atoms): 75 s on one H200.", "r²SCAN force constants by finite differences, in our DFT code (168 atoms): 309 s on 8 vCPUs (AMD EPYC).", "rough r²SCAN relaxations of a search, in our DFT code (168 atoms): 8 s on one H200.", "r²SCAN relaxation and single point, in our DFT code (168 atoms): 14 s on one H200.", "single points in r²SCAN, HSE06, DD-PBE0, HISS, with the search for lower states, in our DFT code (168 atoms): 162 s on one H200.", "single points in HSE06, with the search for lower states, in our DFT code (168 atoms): 43 s on one H200."]}